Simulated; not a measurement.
{"formula": "Ca3Rh8B6", "space_group": "Fmmm", "property": "dilute substitutional solute", "of": {"solute": "Mn"}, "method": {"name": "r²SCAN supercell, relaxed in a fixed cell and corrected for its strain", "program": "dft", "known_error": "In pure non-magnetic metals, plain r²SCAN missed 22 measured heats of solution by 0.13 eV on average and up to 0.5, 32 changes of volume by 0.6 Å³ and up to 3.8, with transition metals' the worst, and 18 bindings with a vacancy by 0.07 eV and up to 0.2, and all three heats at saturation were 0.3 to 0.7 eV too high; no compound was checked."}, "notes": ["One atom of Mn took the place of one of Ca or Rh or B in a supercell of 51 atoms that repeats every 9.6 Å, and the atoms were relaxed in the fixed cell. Each of seven unlike sites was calculated.", "An element's sites are numbered in the order in which the structure lists them."], "values": {"replaces": "Ca", "site": ["Ca", "4a", 0, 0, 0], "heat_of_solution_from_its_element_eV": 0.07, "chemical_potential_of_the_replaced_atom_for_that_heat_from_its_element_eV": -1.84, "replaces_at_saturation": "Rh", "site_at_saturation": ["Rh", "16j", 0.25, 0.25, 0.0848], "heat_of_solution_at_saturation_eV": 0.51, "change_of_volume_Å3_per_solute_atom": -3.8, "solute_moment_μB": 4.5}, "structure": {"cell": {"a": 5.499, "b": 9.725, "c": 17.01}, "sites": [["Ca", "4a", 0, 0, 0], ["Ca", "8i", 0, 0, 0.1821], ["Rh", "8f", 0.25, 0.25, 0.25], ["Rh", "8i", 0, 0, 0.4136], ["Rh", "16j", 0.25, 0.25, 0.0848], ["B", "8h", 0, 0.3335, 0], ["B", "16m", 0, 0.16, 0.3288]], "relaxed_in": "r²SCAN", "starting_structure": "a measured one from the Crystallography Open Database"}, "ground_state": {"method": "r²SCAN", "program": "dft", "energy_above_hull_meV_per_atom": 0, "magnetic_order": "none"}, "notes_on_the_results": {"notes": ["Its heat of solution on Ca1 is 0.07 eV, counted from antiferromagnetic δ-Mn (space group Im-3m, lower in r²SCAN than its usual form). That is for the growth of the host that favours the solute most, with a chemical potential, counted from the element at 0 K, of −1.84 eV for Ca, in equilibrium with solid Ca₇Rh₂₀B₁₄ from the Materials Project and solid RhB from the Materials Project. The heat would be 0.23 eV on Ca2, 0.28 eV on Rh3, 0.46 eV on Rh2, 1.02 eV on B2, 1.21 eV on Rh1 and 1.39 eV on B1, in the growth that favours each. So those differences needn't be site preferences. The Mn prefers the site of Ca1 to that of Rh3 by 0.36 eV where the host is grown poorest in Ca, the site of Rh3 to that of Ca1 by 0.20 eV where it is poorest in Rh, and the site of Rh3 to that of B2 by 0.59 eV where it is poorest in B. At saturation the heat on Rh3 is 0.51 eV, with chemical potentials, counted from the elements at 0 K, of −0.23 eV for Mn and −0.71 eV for Rh, in equilibrium with solid CaRh₂B₂ from the Materials Project and solid Mn₂Rh from Alexandria. That heat depends on how stable solid Mn₂Rh really is, for which only a predicted structure was used. The higher the heat at saturation, the less dissolves.", "With the Mn on Ca1, relaxing moves the nearest atoms: 2 Ca by 0.08 Å inwards; 12 Rh by 0.05 Å inwards; 6 B by 0.02 Å outwards. The Mn stays on the site, and as nearest neighbours has 2 Ca at 3.02 Å, 12 Rh at 3.07 to 3.10 Å and 6 B at 3.21 to 3.27 Å. By the cell's stress and the host's bulk modulus, each atom of Mn would shrink the crystal by 3.8 Å³, or 28% of a mean atom's volume. The Mn has a moment of 4.52 μB. A real solute's may fluctuate or be screened, which this calculation can't show, and its size and heat depend on it. The cell has a net moment of 4.95 μB, along the solute's.", "On Ca2 the Mn would change the volume by −4.6 Å³, has a moment of 4.47 μB, and has 8 B at 2.87 to 3.30 Å, 10 Rh at 2.95 to 3.22 Å and 1 Ca at 3.06 Å. On Rh3 it would change the volume by −0.7 Å³, has a moment of 2.38 μB, and has 4 B at 2.12 to 2.15 Å. On Rh2 it would change the volume by −0.9 Å³, has a moment of 2.42 μB, and has 4 B at 2.10 to 2.14 Å. On B2 it would change the volume by +10.2 Å³, ends 0.65 Å off the site, has a moment of 3.66 μB, and has 5 Rh at 2.32 to 2.64 Å, 1 B at 2.35 Å and 1 Ca at 2.78 Å.", "No site between the atoms was calculated. Each cell was relaxed again after the Mn had been pushed 0.3 Å off its place, so that no symmetry could hold it. That gained no more than 0.02 eV. A lower form may still have been missed. Zero-point motion and the entropy of vibrations are left out."]}, "run_times": {"this_property": ["Choice of a supercell: 2 s on 16 vCPUs (Intel Xeon).", "r²SCAN single point, 17 runs: from 12 s (17 atoms, 648 k-points) to 4.1 min (51 atoms, 6×6×6 k-mesh, spin-polarised) on 16 vCPUs (AMD EPYC), summing to 25 min.", "r²SCAN relaxation in a fixed cell, 28 runs (51 atoms, 3×3×3 k-mesh): from 16 s (4 steps) to 3.3 min (spin-polarised, 10 steps) on 16 vCPUs, summing to 30 min.", "Together these used 15 vCPU-hours.", "Its runs, timed or not, include those on the perfect crystal, but not any shared ones behind its elements' energies and its competing phases."]}}